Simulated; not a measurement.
{"formula": "Rb2AuInI6", "space_group": "P1", "property": "electric field gradients and quadrupole couplings", "method": {"name": "r²SCAN+rVV10", "program": "dft", "known_error": "These runs use's own PAW data, which differ from the ground state's."}, "notes": ["The gradients are for atoms at rest. Vzz is the tensor's principal value of largest size. A coupling is the size of eQVzz/h, for the isotope's tabulated quadrupole moment Q (Stone, IAEA, INDC(NDS)-0833, 2021). A site's number counts its element's sites in the structure's order.", "Spin–orbit coupling is left out, which can move the gradients at and beside Au, In and I. In our tests it moved some heavy elements' by next to nothing, and Bi's in Bi₂Se₃ by over half.", "The remaining notes are on the crystal's structure and ground state.", "In our tests on compounds of Rh, Ir, Pd, Pt or Au with oxygen or a halogen, the gap in r²SCAN+rVV10 was typically 30 to 50% narrower than HSE06's, which may itself be too wide.", "With spin–orbit coupling a gap in r²SCAN+rVV10 is usually too narrow, so it needn't be nearer the real one than the gap without."], "caution": "The crystal's structure or ground state is in some doubt; see the notes after the results.", "values": {"sites": {"Rb1": {"Vzz_1e21_V_per_m2": -1.85, "asymmetry": 0.29, "isotope": "87Rb", "quadrupole_coupling_size_MHz": 5.98, "highest_NQR_line_MHz": 3.03}, "Rb2": {"Vzz_1e21_V_per_m2": -1.93, "asymmetry": 0.62, "isotope": "87Rb", "quadrupole_coupling_size_MHz": 6.23, "highest_NQR_line_MHz": 3.31}, "Au": {"Vzz_1e21_V_per_m2": -41.3, "asymmetry": 0.04, "Vzz_axis": "towards a neighbouring I", "isotope": "197Au", "quadrupole_coupling_size_MHz": 547, "highest_NQR_line_MHz": 273}, "In": {"Vzz_1e21_V_per_m2": -5.6, "asymmetry": 0.55, "isotope": "115In", "quadrupole_coupling_size_MHz": 105, "highest_NQR_line_MHz": 17.0}, "I1": {"Vzz_1e21_V_per_m2": 54.1, "asymmetry": 0.06, "isotope": "127I", "quadrupole_coupling_size_MHz": 900, "highest_NQR_line_MHz": 270}, "I2": {"Vzz_1e21_V_per_m2": 60.7, "asymmetry": 0.07, "isotope": "127I", "quadrupole_coupling_size_MHz": 1010, "highest_NQR_line_MHz": 303}, "I3": {"Vzz_1e21_V_per_m2": 49.9, "asymmetry": 0.06, "isotope": "127I", "quadrupole_coupling_size_MHz": 830, "highest_NQR_line_MHz": 249}, "I4": {"Vzz_1e21_V_per_m2": 48.1, "asymmetry": 0.04, "isotope": "127I", "quadrupole_coupling_size_MHz": 800, "highest_NQR_line_MHz": 240}, "I5": {"Vzz_1e21_V_per_m2": 52.0, "asymmetry": 0.15, "isotope": "127I", "quadrupole_coupling_size_MHz": 865, "highest_NQR_line_MHz": 258}, "I6": {"Vzz_1e21_V_per_m2": 60.3, "asymmetry": 0.08, "isotope": "127I", "quadrupole_coupling_size_MHz": 1002, "highest_NQR_line_MHz": 300}}}, "structure": {"cell": {"a": 7.749, "b": 8.599, "c": 8.255, "alpha": 62.17, "beta": 80.85, "gamma": 64.09}, "sites": [["Rb", "1a", 0, 0, 0], ["Rb", "1a", 0.3716, 0.1645, 0.371], ["Au", "1a", 0.4549, 0.4217, 0.8723], ["In", "1a", 0.7759, 0.4347, 0.3397], ["I", "1a", 0.42, 0.7578, 0.8002], ["I", "1a", 0.3903, 0.5937, 0.3701], ["I", "1a", 0.4962, 0.079, 0.9607], ["I", "1a", 0.8853, 1.0443, 0.4481], ["I", "1a", 0.9495, 0.4522, 0.5923], ["I", "1a", 0.9664, 0.5516, 0.0288]], "relaxed_in": "r²SCAN+rVV10", "starting_structure": "a calculated one from the Alexandria database"}, "ground_state": {"method": "r²SCAN+rVV10", "program": "dft", "energy_above_hull_meV_per_atom": 47, "magnetic_order": "none"}, "notes_on_the_results": {"notes": ["By Löwdin's projections in the DFT code, Au's d orbitals hold 9.79 electrons, and dxy + dx²−y² − (dxz + dyz)/2 − dz² is +0.18, with z along the axis of Vzz. These counts move charge from anions to cations, so they compare only between sites with like neighbours, and to about 0.03 electron. A positive imbalance makes Vzz more positive, but uneven p orbitals, which aren't counted, often outweigh it.", "The gradient at Au is less sure than the known error says. Those of linear gold(I) were 11 to 38% too small, and those of square-planar gold(III) up to 1.9 mm/s off, most of all where the measured one is near zero.", "The remaining notes are on the crystal's structure and ground state.", "The crystal's relaxation moved far from the starting structure."]}, "run_times": {"this_property": ["r²SCAN+rVV10 single point with electric field gradients (10 atoms, 100 k-points): 1.9 min on 4 vCPUs (Intel Xeon).", "r²SCAN+rVV10 single point (10 atoms, 100 k-points): 33 s on 16 vCPUs (Intel Xeon).", "Together these used 16 vCPU-minutes."]}}